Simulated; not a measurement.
{"formula": "Fe3Sn2", "space_group": "R-3m", "property": "relaxed structure and ground state", "method": {"name": "BEEF-vdW", "program": "VASP 6.6.1", "in_general": "The crystal is relaxed with density functional theory in VASP, a plane-wave PAW code, using BEEF-vdW, a nonlocal van der Waals functional that was trained on molecules, solids and surfaces, with spin. DFT starts from a learned potential's guess (PET-MAD or PET-OMat) where that lies near the starting structure, and from the starting structure too where the guess goes far. A few collinear magnetic orders are tried wherever a moment survives, and the relaxation keeps the starting symmetry unless such an order lowers it. All this is at 0 K, for perfectly ordered crystals, without zero-point energy, spin–orbit coupling or a Hubbard U. VASP gives the energies, forces and stresses, and our own optimiser moves the atoms and the cell, with the stress corrected for the finite cutoff."}, "structure": {"cell": {"a": 5.367, "c": 19.928}, "sites": [["Fe", "18h", 0.1601, 0.8399, 0.4478], ["Sn", "6c", 0, 0, 0.1027], ["Sn", "6c", 0, 0, 0.3307]], "relaxed_in": "BEEF-vdW", "starting_structure": "a calculated one from the Materials Project", "before_relaxation": {"space_group": "R-3m", "cell": {"a": 5.327, "c": 20.003}, "sites": [["Fe", "18h", 0.1595, 0.8405, 0.4469], ["Sn", "6c", 0, 0, 0.1046], ["Sn", "6c", 0, 0, 0.3303]]}}, "values": {"volume_Å3_per_atom": 16.57, "density_g_per_cm3": 8.12, "formation_energy_eV_per_atom": 0.034, "band_gap_eV": 0.0, "magnetic_order": "ferromagnetic", "net_spin_moment_μB_per_formula_unit": 6.5, "largest_atomic_spin_moment_μB": 2.31}, "notes_on_the_results": {"notes": ["Relaxed Fe₃Sn₂: space group R-3m, 10 atoms in the primitive cell, 16.57 Å³ per atom, 8.12 g/cm³", "Neighbours: Fe has 6 Fe (2 at 2.56, 2 at 2.58 and 2 at 2.79 Å) and 5 Sn at 2.69 to 2.82 Å. Sn1 has 9 Fe (6 at 2.69 and 3 at 2.82 Å). Sn2 has 6 Fe (3 at 2.75 and 3 at 2.77 Å) and 3 Sn at 3.10 Å.", "Formation energy: 0.034 eV per atom, from ferromagnetic bcc Fe (space group Im-3m) and grey Sn (space group Fd-3m).", "Magnetism: ferromagnetic, with a net moment of 6.50 μB per formula unit (μ₀M = 0.914 T). The moments within atomic spheres, whose radii are about 0.4 of each atom's shortest bond and so grow with it, are Fe 2.31, Sn1 −0.09, Sn2 −0.07 μB.", "This is the lowest state found from 16 collinear starts. On the structure relaxed from parallel spins, rougher runs with fewer k-points give the states these energies in meV per Fe, by the share of Fe–Fe pairs that are opposed: parallel, 0; none at 2.56 Å, none at 2.79 Å and all at 4.56 Å, +14.6; none at 2.56 Å, 2/3 at 2.79 Å and 1/3 at 4.56 Å, +83; none at 2.56 Å, 2/3 at 2.79 Å and 2/3 at 4.56 Å, +90; all at 2.56 Å, none at 2.79 Å and none at 4.56 Å, +129. With each relaxed and with the full k-points, the best other state lies 14.5 meV per Fe higher. The list leaves out further states, from +138 up.", "Band gap (BEEF-vdW): none, so it is a metal. The density of states at the Fermi level, averaged over about 0.1 eV, is 0.59 per eV per atom. Its spin polarisation is 27%, in favour of the minority spin."]}, "run_times": {"this_calculation": ["VASP, BEEF-vdW single point, 13 runs (10 atoms): from 99 s (196 k-points, light settings) to 8.3 min (196 k-points, spin-polarised, light settings) on 16 vCPUs, summing to 57 min.", "VASP, BEEF-vdW single point, 8 runs (20 atoms, spin-polarised): from 6.9 min (98 k-points, light settings) to 15 min (169 k-points) on 32 vCPUs, summing to 93 min.", "The learned potential PET-OMat, finite-difference Hessian to precondition DFT's relaxation, 3 runs: from 7 s (20 atoms) to 9 s (10 atoms) on 4 vCPUs, summing to 23 s.", "VASP, BEEF-vdW relaxation, 2 runs (10 atoms, 196 k-points, spin-polarised): 10 min (4 steps) and 35 min (6 steps) on 16 vCPUs.", "VASP, BEEF-vdW relaxation (20 atoms, 100 k-points, spin-polarised, 5 steps): 35 min on 32 vCPUs (AMD EPYC).", "VASP, BEEF-vdW single point with band energies (10 atoms, 338 k-points, bands at 90 k-points, spin-polarised): 15 min on 16 vCPUs (AMD EPYC).", "Together these used 100 vCPU-hours."]}}